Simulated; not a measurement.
{"formula": "Ti4CuZn5", "space_group": "P4/mmm", "property": "magnetic moments under pressure", "method": {"name": "r²SCAN, from cells of slightly less and more volume with the shape and atoms relaxed, at 0 K", "program": "dft", "known_error": "In our tests of r²SCAN on three strongly magnetic metals, the net moment's fall with pressure was within 12% of the measured one in two of them, but three times too small in YFe₂, and in 29 crystals whose d ln m/d ln V was 1 or more, another meta-GGA found no magnetic order in half, and typically differed by a factor of two in the rest."}, "notes": ["The remaining notes are on the crystal's structure and ground state.", "r²SCAN can give a metal moments that are too large, or that the real one lacks, and can choose the wrong order."], "caution": "The crystal's structure or ground state is in some doubt; see the notes after the results.", "structure": {"cell": {"a": 2.802, "c": 18.819}, "sites": [["Ti", "2g", 0, 0, 0.1893], ["Ti", "2g", 0, 0, 0.3967], ["Cu", "1a", 0, 0, 0], ["Zn", "1d", 0.5, 0.5, 0.5], ["Zn", "2h", 0.5, 0.5, 0.0844], ["Zn", "2h", 0.5, 0.5, 0.2926]], "relaxed_in": "r²SCAN", "starting_structure": "a calculated one from the Alexandria database"}, "values": {"log_moment_slope_with_log_volume": 0.83, "hydrostatic_bulk_modulus_GPa": 118}, "ground_state": {"method": "r²SCAN", "program": "dft", "energy_above_hull_meV_per_atom": 22, "magnetic_order": "ferrimagnetic", "kind_of_order_is_decided_in_this_method": false}, "notes_on_the_results": {"notes": ["With 2% less and more volume (steps of 0.02 in ln V), and the shape and atoms relaxed, in the same magnetic order, the pressure changes by +2.46 and −2.25 GPa, which is a bulk modulus of 118 GPa. Each 1% of volume changes a by 0.35% and c by 0.30%.", "The integral of the spin density's size, which is 0.40 μB per atom, changes by −1.61% when squeezed and by +1.70% when stretched, so d ln m/d ln V is 0.83. The net moment changes by −0.012 and +0.014 μB per formula unit.", "The remaining notes are on the crystal's structure and ground state.", "The magnetic order is undecided, since the lowest states are too close to rank with confidence."]}, "run_times": {"this_property": ["r²SCAN relaxation in a fixed cell, 5 runs (10 atoms, 676 k-points, spin-polarised): from 21 s (2 steps) to 30 s (3 steps) on 16 vCPUs, summing to 2.0 min."]}}